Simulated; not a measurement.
{"formula": "LaYO3", "space_group": "Imma", "property": "refractive index and optical absorption", "method": {"name": "r²SCAN by independent particles, moved to HSE06's gap, without excitons, local fields, phonons or spin–orbit coupling", "program": "dft", "known_error": "In our tests on 54 crystals with direct gaps over 1.2 eV, it missed the refractive index measured below the gap by 3% on average, while Abbe numbers were about a quarter too high, and absorption near the edge was often only half the measured."}, "notes": ["r²SCAN misplaces the f levels of La, so the transitions from or to them are unreliable.", "The remaining notes are on the crystal's structure and ground state.", "The gap in r²SCAN is typically 20 to 30% too narrow, by our tests."], "caution": "The crystal's structure or ground state is in some doubt; see the notes after the results.", "values": {"refractive_index_at_long_wavelengths": 2.0, "electronic_permittivity": 4.01, "refractive_index_at_589_nm": 2.04, "refractive_index_at_589_nm_by_polarisation": {"along a": 2.03, "along b": 2.01, "along c": 2.09}, "birefringence_at_long_wavelengths": 0.077, "birefringence_at_589_nm": 0.081, "abbe_number": 37, "onset_of_direct_absorption_at_1_per_μm_eV": 5.68, "onset_above_band_gap_eV": 0.47, "onset_of_direct_absorption_at_10_per_μm_eV": 5.97, "direct_absorption_at_589_nm_per_μm": 0, "efficiency_of_an_ideal_solar_cell_0.5_μm_thick_by_direct_absorption_percent": 0.0}, "structure": {"cell": {"a": 6.009, "b": 8.673, "c": 5.939}, "sites": [["La", "4e", 0, 0.25, 0.47], ["Y", "4a", 0, 0, 0], ["O", "4e", 0, 0.25, 0.8606], ["O", "8g", 0.25, 0.0808, 0.25]], "relaxed_in": "r²SCAN", "starting_structure": "a calculated one from the Alexandria database"}, "ground_state": {"method": "r²SCAN", "program": "dft", "energy_above_hull_meV_per_atom": 53, "magnetic_order": "none"}, "notes_on_the_results": {"notes": ["Every transition is moved up by 0.88 eV, which makes the least direct gap 5.21 eV, as in HSE06. That is also its band gap.", "The transition across r²SCAN's least direct gap, at Γ, is weak: its Kane energy 2|p|²/m is 0.06 eV, as a mean over polarisations (0.18 along a, 0.00 along b and 0.00 along c). The first transition at that point whose mean Kane energy is 1 eV or more lies 0.50 eV higher.", "Direct absorption that is under 1 per μm, but can still matter in a thick piece, begins at the least direct gap of 5.21 eV.", "The polarisations' onsets lie close together: their spread, from where one reaches 1 per μm to where all do, is 0.07 eV.", "Up to 12 eV, the mean ε₂, smoothed, has peaks of 4.7 at 6.6 eV, 6.2 at 8.4 eV and 6.0 at 9.7 eV.", "The onsets share the error of HSE06's gap. In our tests on crystals other than halides to which it gave 4 to 6 eV, HSE06 missed 14 measured band gaps by 0.4 eV on average, nearly always too narrow, and 28 edges of absorption by as much, either way.", "The remaining notes are on the crystal's structure and ground state.", "Another structure of this formula, one from the Materials Project in space group Pnma, lies 37 meV per atom below the crystal."]}, "run_times": {"this_property": ["HSE06 single point with band energies (10 atoms, 45 k-points, bands at 7 k-points): 12 s on 16 vCPUs (AMD EPYC).", "r²SCAN single point with independent-particle optics, 2 runs (10 atoms, 5×5×5 k-mesh): 9 s (1 k-point for the optics, 53 empty bands) and 92 s (67 empty bands) on 4 vCPUs (AMD EPYC).", "Together these used 9.9 vCPU-minutes."]}}